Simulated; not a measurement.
{"formula": "Ca4GdO(BO3)3", "space_group": "Cm", "property": "band gap", "method": {"name": "HSE06, without phonons or spin–orbit coupling", "program": "dft"}, "notes": ["Whether the gap is direct is judged in the zone of the magnetic cell, which is twice as large as the crystal's primitive cell and folds its bands.", "HSE06 with spin–orbit coupling isn't set up here for magnets.", "The remaining notes are on the crystal's structure and ground state.", "r²SCAN can choose the wrong magnetic order, or give one to a crystal that really has none."], "values": {"band_gap_eV": 6.18, "gap_type": "direct", "least_direct_gap_eV": 6.18, "band_gap_with_spin_orbit_eV": null}, "structure": {"cell": {"a": 8.077, "b": 15.998, "c": 3.552, "beta": 101.28}, "sites": [["Ca", "4b", 0, 0.1127, 0], ["Ca", "4b", 0.1227, 0.3175, 0.3293], ["Gd", "2a", 0.3592, 0, 0.6728], ["B", "2a", 0.7341, 0, 0.3733], ["B", "4b", 0.3093, 0.1944, 0.7549], ["O", "2a", 0.1855, 0, 0.0924], ["O", "2a", 0.5599, 0, 0.2765], ["O", "4b", 0.1521, 0.1718, 0.5572], ["O", "4b", 0.3201, 0.4253, 0.4214], ["O", "4b", 0.3279, 0.269, 0.9502], ["O", "4b", 0.4472, 0.1429, 0.7527]], "relaxed_in": "r²SCAN", "starting_structure": "a measured one from the Crystallography Open Database"}, "ground_state": {"method": "r²SCAN", "program": "dft", "energy_above_hull_meV_per_atom": 0, "band_gap_eV": 4.95, "magnetic_order": "antiferromagnetic"}, "notes_on_the_results": {"on_the_method": {"known_error": "In our tests on 19 crystals other than halides to which it gave over 6 eV, HSE06 missed the measured gap, mostly an edge of absorption, by 0.65 eV on average, and was usually too narrow."}}, "run_times": {"this_property": ["HSE06 single point with band energies (36 atoms, 12 k-points, bands at 7 k-points, spin-polarised): 2.5 min on 16 vCPUs (AMD EPYC)."]}}